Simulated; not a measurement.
{"formula": "Tl4Ce3InSe8", "space_group": "R-3m", "property": "orbital make-up of the electronic states", "method": {"name": "r²SCAN+rVV10, with Löwdin's projections of the states", "program": "our DFT code", "known_error": "In our tests on 61 crystals, our DFT code and VASP agreed within 0.05 eV on a centre and 1 point on a share nine times in ten, but another choice of orbitals often changes a share by 10 to 60% of itself, and typically moves a centre by 0.1 eV, or by 0.3 for an early metal's d and 0.7 for a metal's p."}, "notes": ["Our DFT code projects the states on free atoms' orbitals, made orthogonal by Löwdin's method, and our own script averages over energy, so counts and shares are approximate.", "A shell's centre is the mean energy of the middle 80% of its filled states, over all its element's atoms, and its marks are the means around their 10% and 90% points. Its count includes its share of the bonds, so a formally empty shell has one too.", "Densities of states are of both spins, and are converged to about 5%, except beside narrow peaks and in dips. Those at the Fermi level are averaged over about 0.1 eV, so beside a steep edge they take in its tail.", "Most metals' empty p shells aren't projected on, so their neighbours' counts and shares take in part of that weight.", "The d shell of Ce is wide enough to take in part of the neighbours' states, so its weight in the filled states and at the Fermi level can be too high.", "These states are calculated without spin–orbit coupling, which would split Ce 4f, In 5p, Se 4p and Tl 6p.", "The remaining notes are on the crystal's structure and ground state.", "r²SCAN leaves the 4f electron of trivalent Ce at the Fermi level, which can make an insulator a metal. A partly filled 4f shell has several states in r²SCAN, and a calculation can end in one that is up to 0.1 eV per atom above the lowest.", "r²SCAN+rVV10 can give a metal moments that are too large, or that the real one lacks, and can choose the wrong order."], "caution": "The crystal's structure or ground state is in some doubt; see the notes after the results.", "values": {"filled_shells": {"Tl 6s": {"electrons_per_atom": 1.9, "centre_eV": -5.1, "lower_mark_eV": -6.5, "upper_mark_eV": -1.5}, "Tl 6p": {"electrons_per_atom": 0.9, "centre_eV": null, "lower_mark_eV": null, "upper_mark_eV": -2.1}, "Ce 5d": {"electrons_per_atom": 1.8, "centre_eV": null, "lower_mark_eV": null, "upper_mark_eV": -1.8}, "Ce 4f": {"electrons_per_atom": 1.2, "centre_eV": -0.28, "lower_mark_eV": -2.0, "upper_mark_eV": 0.0}, "In 5s": {"electrons_per_atom": 1.0, "centre_eV": -6.09, "lower_mark_eV": -10.7, "upper_mark_eV": -3.8}, "In 5p": {"electrons_per_atom": 1.5, "centre_eV": null, "lower_mark_eV": null, "upper_mark_eV": -2.7}, "Se 4p": {"electrons_per_atom": 4.5, "centre_eV": -2.69, "lower_mark_eV": -4.7, "upper_mark_eV": -1.6}}, "states_at_the_fermi_level_per_eV_per_atom": null, "mean_states_per_eV_per_atom_in_ranges_from_the_fermi_level": {"−1.5 to 0 eV": 0.28, "−0.3 to 0 eV": 0.62, "0 to 0.3 eV": null, "0 to 1.5 eV": 0.48}, "shares_at_the_fermi_level_percent": {"Ce 4f": 95, "In 5s": 1, "Ce 5d": 1, "Se 4p": 1, "Tl 6p": 1}, "states_at_the_fermi_level_per_eV_per_atom_of_its_element": null}, "structure": {"cell": {"a": 8.51, "c": 22.943}, "sites": [["Tl", "3a", 0, 0, 0], ["Tl", "9e", 0.5, 0, 0], ["Ce", "9d", 0.5, 0, 0.5], ["In", "3b", 0, 0, 0.5], ["Se", "6c", 0, 0, 0.2381], ["Se", "18h", 0.1729, 0.8271, 0.097]], "relaxed_in": "r²SCAN+rVV10", "starting_structure": "a calculated one from the Alexandria database"}, "ground_state": {"method": "r²SCAN+rVV10", "program": "our DFT code", "energy_above_hull_meV_per_atom": 37, "magnetic_order": "antiferromagnetic", "kind_of_order_is_decided_in_this_method": false}, "notes_on_the_results": {"notes": ["Part of Tl 6p lies far down, among the s bands, which pull its lower mark down to −12.8 eV, and can pull its centre too, which comes out at −4.55 eV, so neither is given as a value.", "Part of Ce 5d lies far down, among the s bands, which pull its lower mark down to −11.8 eV, and can pull its centre too, which comes out at −3.78 eV, so neither is given as a value.", "Part of In 5p lies far down, among the s bands, which pull its lower mark down to −13.0 eV, and can pull its centre too, which comes out at −5.78 eV, so neither is given as a value.", "Energies are from the Fermi level, and states are counted down to −12 eV, or −17 for Tl 6s, Tl 6p, Ce 5d, In 5s, In 5p and Se 4p. A shell may have gaps between its marks, so its centre is a mean and needn't be a level. Weight in a distant band can pull a mark far out, and the centre too.", "No value is given for the states at the Fermi level, since the states vary too steeply with energy there for an average to describe them.", "No mean is given from 0 to 0.3 eV, since so many states lie near the range's far end that the table's steps of 0.05 eV, with a slight error in the Fermi level, could change it by over a tenth.", "Within 1.5 eV of the Fermi level the density of states, per eV and atom and averaged over about 0.1 eV, is highest (1.80) at +1.00 eV. It stays above half of that from +0.93 to +1.18 eV. Within 1.5 eV of the Fermi level it is lowest (0.005) at −0.45 eV.", "The remaining notes are on the crystal's structure and ground state.", "The magnetic order is undecided, since the lowest states are too close to rank with confidence."]}, "run_times": {"this_property": ["Our DFT code, r²SCAN+rVV10 single point with density of states (32 atoms, 5×5×5 k-mesh, 9×9×9 k-mesh for the density of states, spin-polarised): 20 min on 16 vCPUs (Intel Xeon)."]}}